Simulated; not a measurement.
{"formula": "InSe2", "space_group": "C2/m", "property": "lattice thermal conductivity", "of": {"temperature_K": 300}, "method": {"name": "harmonic phonons by finite displacements in r²SCAN+rVV10", "program": "Our DFT code for the forces and phonopy 4.13 for the interpolation, with our own scripts for the force constants and sums", "known_error": "In our tests of r²SCAN, 11 of 136 crystals with a measured structure had an imaginary mode, and in 7 crystals whose lowest mode was at 20i to 73i cm⁻¹, VASP's lay within 9 cm⁻¹ of it."}, "notes": ["Wavevectors q are in the reciprocal axes of the conventional cell."], "caution": "The crystal's structure or ground state is in some doubt; see the notes after the results.", "structure": {"cell": {"a": 7.285, "b": 3.909, "c": 11.072, "beta": 96.51}, "sites": [["In", "4i", 0.0213, 0, 0.2512], ["Se", "4i", 0.3174, 0, 0.866], ["Se", "4i", 0.4055, 0, 0.4062]], "relaxed_in": "r²SCAN+rVV10", "starting_structure": "a calculated one from the Alexandria database"}, "values": {"conductivity_W_per_m_K": null}, "ground_state": {"method": "r²SCAN+rVV10", "program": "our DFT code", "energy_above_hull_meV_per_atom": 49, "magnetic_order": "none"}, "notes_on_the_results": {"notes": ["No conductivity was calculated, since the Boltzmann equation needs every phonon to be real.", "There are imaginary modes at 2 of the 6 wavevectors that were calculated. The lowest calculated mode is 26i cm⁻¹ at the zone-boundary point q = (1, 0, 0). It has 57% of its kinetic energy on Se and 43% on In, and moves the atoms mostly along b. So the crystal would distort at 0 K, unless zero-point motion prevents it. Heat can make such a structure stable, which harmonic phonons can't show.", "The remaining notes are on the crystal's structure and ground state.", "In r²SCAN+rVV10, a gap as narrow as this crystal's is often half the real one, or less."]}, "run_times": {"this_property": ["Our DFT code, r²SCAN+rVV10 single point, 49 runs: from 12 s (6 atoms, 336 k-points) to 35 s (12 atoms, 168 k-points) on 16 vCPUs (AMD EPYC), summing to 20 min.", "Our DFT code, r²SCAN DFPT permittivity and Born charges with their ground state (6 atoms, 288 k-points, further k-points of its own for the field's response): 70 s on 16 vCPUs (AMD EPYC).", "phonopy, phonon spectrum and thermal properties from given force constants (6 atoms): 4 s on 4 vCPUs (AMD EPYC).", "phonopy, phonon density of states from given force constants (6 atoms): 3 s on 4 vCPUs (AMD EPYC).", "Together these used 5.8 vCPU-hours."]}}